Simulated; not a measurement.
{"material": "amorphous Sn₅₂Zn₄₈ oxide", "family": "amorphous oxide semiconductors", "design": {"base": "Zn", "second": "Sn", "second_percent": 52, "third": null, "third_percent": 0, "fourth": null, "fourth_percent": 0}, "nominal_atomic_percent": {"O": 60.32, "Sn": 20.63, "Zn": 19.05}, "method": "One cell of this glass, which learned potentials quenched from the melt and DFT then relaxed. One cell's values scatter about the glass's. Springs kept the hot anions from pairing. So fast a quench leaves more disorder than a real glass has, and the composition may really crystallise or unmix. VASP then calculated the cells in r²SCAN+rVV10 at one k-point, without spin. A cell counts as relaxed if no force is over 0.15 eV/Å. A learned potential proposes how the ions follow a strain or a field, and directions in which it slides are pinned. That can leave one cell's modulus a fifth too high. The moduli are Voigt's averages, an upper bound. Neighbours are counted within 1.32 times the cation's usual distance to its three nearest anions, and their means are over the cations. The mean bond length averages each kind of bond's median. The formation energy is from the elements' crystals and molecules, whose runs had their own cutoff and k-meshes, with no correction. The electrons' responses are plain r²SCAN's. ε∞ is from our DFT code, by perturbation theory on a 3×3×3 mesh, with the cells as VASP had relaxed them. The ions' part of κ is VASP's, with Born charges from a finite field at one k-point. The spectrum is VASP's, of independent electrons on a 3×3×3 mesh, with the empty bands raised by HSE06's shift. Tauc's line is fitted where α is 30,000 to 200,000 per cm, and no gap is given where it ends well below the cells' lowest transitions. The index is at 633 nm, from our DFT code's ε∞, with that spectrum's dispersion.", "check_against_measurements": {"summary": "Against measurements on dense films and bulk glasses of oxides and oxynitrides, this method's mean error, and its root-mean-square error in a change, were: density 1% low and 5% (45 cases); Young's modulus 18% low and 21% (29 cases); index 1% high and 3% (34 cases); dielectric constant κ 3% low and 37% (76 cases); Tauc gap 13% low and 23% (31 cases, and 1 with no value). Over amorphous materials of all sorts, they were 1% high and 2% for 50 bond lengths, and 1% high and 13% for 53 coordination numbers. No formation energy or thermal conductivity was compared. Those cases had ε∞ from VASP's finite field at one k-point, so the index and κ with our DFT code's ε∞ haven't been compared with measurements.", "properties": {"density": {"bar": "met", "least_change_taken_as_resolved": "12%"}, "Young's modulus": {"bar": "missed, with an error in a change of 21% (23% among films), against a bar of 11% and 64% for predicting no change", "least_change_taken_as_resolved": "26%"}, "refractive index": {"bar": "missed, with an error in a change of 4.1% among films, against a bar of 3.5% and 19% for predicting no change", "least_change_taken_as_resolved": "7%"}, "dielectric constant κ": {"bar": "missed, with an error in a change of 37% (45% among films), against a bar of 15% and 90% for predicting no change", "least_change_taken_as_resolved": "57%"}, "mean bond length": {"bar": "missed, with an error in a change of 2.7% among films, against a bar of 2% and 22% for predicting no change", "least_change_taken_as_resolved": "4%"}, "mean coordination number": {"bar": "missed, with an error in a change of 13% (15% among films), against a bar of 10% and 69% for predicting no change", "least_change_taken_as_resolved": "17%"}}}, "atoms_in_the_cell": {"O": 61, "Sn": 21, "Zn": 19}, "density_g_per_cm3": 6.211, "youngs_modulus_gpa": 108.757, "mean_coordination": 5.175, "mean_bond_length_angstrom": 2.035, "formation_energy_ev_per_atom": -1.698, "static_dielectric_constant": 14.706, "refractive_index": 2.116, "bulk_modulus_gpa": 108.691, "shear_modulus_gpa": 40.787, "electronic_dielectric_constant": 4.238, "hse06_gap_between_levels_at_gamma_ev": 2.17, "failures": [], "structure_from_the_learned_potential": {"cubic_cell_side_angstrom": 10.813, "positions_angstrom": {"O": [[5.463, 8.535, 4.617], [7.359, 0.049, 8.168], [8.875, 7.725, 3.733], [0.896, 7.988, 4.465], [0.083, 3.559, 6.088], [3.195, 8.56, 2.498], [4.115, 4.216, 7.552], [5.417, 1.441, 5.969], [1.411, 0.95, 9.929], [10.7, 6.902, 1.712], [1.551, 4.071, 3.181], [2.614, 2.133, 6.645], [3.854, 10.382, 0.807], [4.365, 0.65, 8.917], [1.082, 1.649, 4.452], [7.84, 7.126, 0.49], [2.748, 1.678, 1.94], [6.597, 6.297, 3.336], [1.541, 9.656, 7.364], [3.105, 10.448, 4.777], [8.909, 2.263, 4.128], [7.558, 3.959, 0.56], [9.798, 9.085, 7.839], [4.897, 0.55, 3.149], [9.674, 10.289, 10.264], [1.961, 5.287, 5.779], [5.901, 6.182, 6.178], [3.981, 3.425, 4.376], [2.292, 5.721, 0.146], [0.922, 10.263, 2.307], [7.101, 8.125, 9.042], [9.935, 10.346, 5.321], [8.442, 1.601, 6.58], [4.729, 7.127, 0.942], [6.319, 2.978, 8.789], [1.249, 4.024, 8.663], [7.788, 0.953, 1.773], [5.072, 9.598, 6.983], [10.173, 2.249, 1.511], [6.652, 3.923, 5.824], [10.153, 6.684, 6.674], [3.145, 7.746, 6.326], [4.749, 4.246, 1.552], [6.604, 10.08, 10.59], [6.439, 9.117, 2.295], [7.203, 10.694, 4.866], [0.077, 0.96, 7.524], [5.204, 5.372, 9.607], [9.236, 9.514, 1.932], [1.545, 8.659, 9.905], [3.643, 3.128, 10.107], [6.506, 2.894, 3.263], [3.885, 6.166, 3.583], [5.237, 1.81, 0.769], [4.297, 8.439, 9.332], [9.373, 2.838, 9.359], [7.805, 5.436, 8.292], [9.991, 6.244, 9.429], [1.953, 6.394, 8.404], [7.843, 8.249, 6.448], [9.175, 4.746, 2.658]], "Sn": [[0.559, 5.24, 7.226], [10.241, 1.678, 5.631], [5.686, 3.628, 10.644], [2.693, 8.227, 8.159], [5.734, 9.888, 8.829], [7.107, 2.155, 5.106], [2.076, 3.398, 5.145], [8.715, 7.247, 8.083], [5.105, 10.462, 5.148], [8.357, 2.878, 2.184], [3.299, 1.201, 10.544], [0.339, 10.236, 8.976], [8.371, 10.194, 6.605], [2.835, 10.508, 2.764], [4.54, 2.61, 2.669], [6.021, 0.055, 1.442], [10.738, 8.592, 2.869], [3.039, 4.84, 9.224], [8.318, 6.474, 2.237], [6.084, 4.711, 7.6], [5.06, 7.699, 2.837]], "Zn": [[4.348, 2.158, 7.516], [9.804, 0.42, 1.115], [0.338, 2.377, 8.879], [0.926, 2.309, 2.537], [3.398, 5.606, 1.698], [0.705, 6.804, 10.478], [0.081, 8.603, 6.102], [6.064, 7.02, 10.333], [5.017, 7.768, 6.407], [5.297, 4.968, 4.61], [0.266, 5.245, 2.642], [8.28, 9.002, 10.784], [2.477, 6.877, 4.746], [7.32, 7.163, 5.003], [8.001, 9.683, 3.402], [2.052, 0.385, 6.253], [8.858, 4.599, 9.805], [7.978, 1.869, 8.58], [3.345, 8.48, 0.37]]}}, "structure_relaxed_by_dft": {"cubic_cell_side_angstrom": 10.8, "positions_angstrom": {"O": [[5.444, 8.532, 4.603], [7.349, 0.05, 8.156], [8.869, 7.692, 3.72], [0.893, 7.979, 4.46], [0.07, 3.557, 6.066], [3.173, 8.552, 2.519], [4.097, 4.22, 7.531], [5.412, 1.446, 5.973], [1.411, 0.937, 9.918], [10.729, 6.906, 1.693], [1.592, 4.088, 3.153], [2.61, 2.136, 6.636], [3.844, 10.362, 0.809], [4.356, 0.644, 8.914], [1.089, 1.663, 4.424], [7.822, 7.11, 0.485], [2.749, 1.684, 1.931], [6.579, 6.273, 3.332], [1.544, 9.629, 7.365], [3.089, 10.465, 4.777], [8.905, 2.264, 4.119], [7.548, 3.968, 0.572], [9.783, 9.074, 7.835], [4.896, 0.55, 3.151], [9.668, 10.266, 10.254], [1.956, 5.282, 5.765], [5.91, 6.176, 6.165], [3.988, 3.414, 4.374], [2.273, 5.7, 0.144], [0.91, 10.257, 2.289], [7.084, 8.117, 9.026], [9.925, 10.332, 5.297], [8.443, 1.603, 6.577], [4.703, 7.114, 0.941], [6.306, 2.973, 8.779], [1.237, 4.012, 8.65], [7.782, 0.948, 1.779], [5.061, 9.596, 6.972], [10.164, 2.251, 1.495], [6.667, 3.917, 5.824], [10.139, 6.674, 6.674], [3.154, 7.737, 6.318], [4.744, 4.246, 1.551], [6.606, 10.084, 10.574], [6.426, 9.097, 2.286], [7.19, 10.689, 4.864], [0.092, 0.952, 7.504], [5.186, 5.368, 9.59], [9.218, 9.495, 1.93], [1.557, 8.643, 9.908], [3.632, 3.126, 10.096], [6.503, 2.898, 3.265], [3.876, 6.152, 3.578], [5.24, 1.81, 0.763], [4.299, 8.422, 9.319], [9.357, 2.833, 9.363], [7.79, 5.428, 8.283], [9.959, 6.253, 9.436], [1.939, 6.382, 8.38], [7.83, 8.242, 6.438], [9.187, 4.737, 2.642]], "Sn": [[0.553, 5.22, 7.203], [10.233, 1.677, 5.611], [5.681, 3.631, 10.631], [2.698, 8.202, 8.152], [5.73, 9.871, 8.819], [7.104, 2.149, 5.106], [2.088, 3.396, 5.132], [8.697, 7.239, 8.079], [5.09, 10.458, 5.142], [8.354, 2.871, 2.183], [3.295, 1.201, 10.539], [0.343, 10.215, 8.967], [8.366, 10.181, 6.597], [2.821, 10.503, 2.764], [4.543, 2.607, 2.664], [6.015, 0.054, 1.442], [10.725, 8.581, 2.865], [3.024, 4.833, 9.211], [8.288, 6.446, 2.228], [6.068, 4.708, 7.588], [5.039, 7.684, 2.83]], "Zn": [[4.346, 2.157, 7.517], [9.806, 0.414, 1.117], [0.335, 2.361, 8.887], [0.933, 2.33, 2.507], [3.347, 5.567, 1.719], [0.689, 6.801, 10.487], [0.087, 8.588, 6.103], [6.04, 7.016, 10.318], [5.033, 7.765, 6.394], [5.308, 4.959, 4.588], [0.286, 5.253, 2.624], [8.268, 8.992, 10.787], [2.478, 6.876, 4.736], [7.331, 7.136, 4.995], [7.979, 9.682, 3.398], [2.034, 0.383, 6.27], [8.851, 4.604, 9.801], [7.967, 1.869, 8.571], [3.315, 8.457, 0.374]]}}, "run_times": ["melt and quench on the learned potential PET-MAD-S 1.6, 3 runs (101 atoms): 8,830 to 10,405 s each on 4 vCPUs (AMD EPYC).", "r²SCAN response to a field in our DFT code, 4 runs (98 to 101 atoms): 26 to 30 s each on one H100."]}